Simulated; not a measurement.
{"formula": "RbLi3Cd4F12", "space_group": "Im-3", "property": "refractive index and optical absorption", "method": {"name": "r²SCAN by independent particles, moved to HSE06's gap, without excitons, local fields, phonons or spin–orbit coupling", "program": "dft", "known_error": "In our tests on 54 crystals with direct gaps over 1.2 eV, it missed the refractive index measured below the gap by 3% on average, while Abbe numbers were about a quarter too high, and absorption near the edge was often only half the measured."}, "notes": ["The onsets rest on HSE06's gap, which is too narrow in such halides, and leave out excitons, which lower a real edge and so take back part of that error. In our tests on five, that gap lay from 1.5 eV under the measured edge of absorption to 0.3 above it.", "The remaining notes are on the crystal's structure and ground state.", "The gap of a halide in r²SCAN is typically 25 to 35% too narrow, by our tests."], "structure": {"cell": {"a": 8.139}, "sites": [["Rb", "2a", 0, 0, 0], ["Li", "6b", 0, 0.5, 0.5], ["Cd", "8c", 0.25, 0.25, 0.25], ["F", "24g", 0, 0.1656, 0.3233]], "relaxed_in": "r²SCAN", "starting_structure": "a calculated one from the Alexandria database"}, "values": {"refractive_index_at_long_wavelengths": 1.5, "electronic_permittivity": 2.26, "refractive_index_at_589_nm": 1.51, "abbe_number": 72, "onset_of_direct_absorption_at_1_per_μm_eV": 6.75, "onset_above_band_gap_eV": 1.12, "onset_of_direct_absorption_at_10_per_μm_eV": 7.18, "direct_absorption_at_589_nm_per_μm": 0, "efficiency_of_an_ideal_solar_cell_0.5_μm_thick_by_direct_absorption_percent": 0.0}, "ground_state": {"method": "r²SCAN", "program": "dft", "energy_above_hull_meV_per_atom": 72, "magnetic_order": "none"}, "notes_on_the_results": {"notes": ["Every transition is moved up by 1.36 eV, which makes the least direct gap 5.72 eV, as in HSE06. The band gap in HSE06 is 5.63 eV, and without phonons nothing is absorbed between the two.", "The transition across r²SCAN's least direct gap, at Γ, is forbidden or nearly so: its Kane energy 2|p|²/m is under 0.01 eV. The first transition at that point whose mean Kane energy is 1 eV or more lies 1.04 eV higher.", "Direct absorption that is under 1 per μm, but can still matter in a thick piece, begins at the least direct gap of 5.72 eV.", "Up to 13 eV, the mean ε₂, smoothed by 0.1 eV, has peaks of 1.4 at 9.0 eV and 1.5 at 11.2 eV."]}, "run_times": {"this_property": ["HSE06 single point with band energies (20 atoms, 3×3×3 k-mesh, bands at 2 k-points): 22 s on 16 vCPUs (Intel Xeon).", "r²SCAN single point with independent-particle optics (20 atoms, 4×4×4 k-mesh, 150 bands, k·p interpolation between the k-points): 83 s on 4 vCPUs (Intel Xeon).", "r²SCAN single point with independent-particle optics (20 atoms, 4×4×4 k-mesh, 1 k-point for the optics, 35 empty bands): 18 s on 4 vCPUs (Intel Xeon).", "Together these used 13 vCPU-minutes."]}}